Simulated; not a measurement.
{"formula": "ScTaO4", "space_group": "P2/c", "property": "vacancy", "of": {"defect": "Ta vacancy", "charge": 0}, "method": {"name": "r²SCAN supercell, relaxed in a fixed cell", "program": "dft", "known_error": "In 25 pure metals the vacancy's energy was 0.3 eV from the measured one on average and up to 1.1 eV off, and five vacancies other than O's in compounds with a gap were 0.2 to 1.1 eV too low; no alloy or metallic compound was checked, and of magnetic compounds only two oxides, whose O vacancies were 0.3 and 0.9 eV too high."}, "notes": ["Those differ slightly, which adds to the error of any difference between the runs, and can by itself fail a check.", "It is in a supercell of 96 atoms that repeats every 11.2 Å.", "In the compound the chemical potential of Ta is at most its element's, and wherever it is lower, the vacancy costs less by as much.", "Only the neutral defect was calculated, though in a crystal with a gap a charged one may cost less.", "The values leave out spin–orbit coupling.", "The remaining notes are on the crystal's structure and ground state.", "In a wide-gap oxide of Ti, V, Nb, Ta, Mo or W, the gap in r²SCAN is typically 0 to 15% below the measured edge of absorption, by our tests."], "caution": "Some of these results are doubtful; see the notes after them.", "values": {"formation_energy_with_its_atom_put_in_its_element_eV": 15.95, "the_same_with_no_atom_moved_eV": 19.85, "element_as": "bcc Ta (space group Im-3m)", "change_of_net_moment_muB": 1.0}, "structure": {"cell": {"a": 4.806, "b": 5.69, "c": 5.111, "beta": 91.41}, "sites": [["Sc", "2e", 0, 0.177, 0.25], ["Ta", "2f", 0.5, 0.6777, 0.25], ["O", "4g", 0.2358, 0.1159, 0.5944], ["O", "4g", 0.2824, 0.3932, 0.0646]], "relaxed_in": "r²SCAN", "starting_structure": "a calculated one from the Materials Project"}, "ground_state": {"method": "r²SCAN", "program": "dft", "energy_above_hull_meV_per_atom": 0, "magnetic_order": "none"}, "notes_on_the_results": {"notes": ["Relaxing moves the nearest atoms: 6 O by between 1.12 Å inwards and 0.25 Å outwards. That counts only the distance from the site, and the whole move is up to 1.83 Å. The distances that shorten by 0.4 Å or more, to under 3.6 Å, are 1 O–O from 2.96 to 1.29 Å, 1 O–O from 2.88 to 1.42 Å, 1 O–Sc from 3.58 to 3.07 Å, 1 O–Ta from 4.78 to 3.21 Å, 1 O–Sc from 4.92 to 3.34 Å, 1 O–O from 2.93 to 2.27 Å and 2 more, which may include new bonds.", "The crystal's gap in r²SCAN is 4.66 eV, and the vacancy leaves 2.0 electrons in it, about 0.4 eV above the valence band, and 1.0 empty states in it, about 1.7 eV above the valence band. Further empty levels lie down to about 0.3 eV under the conduction band, and further filled levels lie up to about 0.2 eV above the valence band.", "Many real oxides, nitrides and halides trap a hole on one or two anions beside a cation's vacancy, and a functional without exact exchange tends to spread it. So such a vacancy's empty levels may lie much deeper in the gap, and nothing here shows that it is a shallow acceptor.", "A learned potential (PET-OMat) gave DFT its first guess. It also pushed the atoms around this vacancy to look for other minima, and the lowest that it reached in that way led DFT to the form that counts. Such a search can miss a still lower one. Six further starting structures for DFT had a new bond or two between the vacancy's anions. Those gave no clearly lower form. Also relaxed: the same site from a starting structure with bonded anions, 0.95 eV higher (its largest move is O's 1.80 Å, its shortest new contact is O–O at 1.29 Å and its highest filled level lies about 0.7 eV above the valence band); the same site from a starting structure with bonded anions, 1.37 eV higher (its largest move is O's 1.68 Å, its shortest new contact is O–O at 1.32 Å and its highest filled level lies about 0.7 eV above the valence band); the same site from a starting structure with bonded anions, 2.01 eV higher (its largest move is O's 1.47 Å, its shortest new contact is O–O at 1.32 Å and its highest filled level lies about 0.7 eV above the valence band); the same site from a starting structure with bonded anions, 2.31 eV higher; the same site from the undistorted crystal, 3.33 eV higher; the same site from a starting structure with bonded anions, 3.82 eV higher.", "The remaining notes are on the crystal's structure and ground state.", "Learned potentials relaxed some other structures of this formula and put them higher, and DFT didn't calculate them, so one may still be lower."]}, "run_times": {"this_property": ["The learned potential PET-OMat, relaxations of a supercell with a vacancy (95 atoms, 1 defect position): 70 s on 16 vCPUs (Intel Xeon).", "r²SCAN relaxation in a fixed cell, 17 runs (9 k-points): from 51 s (95 atoms, 8 steps) to 4.2 min (95 atoms, spin-polarised, 11 steps) on 16 vCPUs (AMD EPYC), summing to 39 min.", "r²SCAN single point, 16 runs (95 atoms, spin-polarised): from 59 s (9 k-points) to 1.7 min (16 k-points) on 16 vCPUs (AMD EPYC), summing to 21 min.", "r²SCAN single point, 2 runs (12 atoms): 8 s (72 k-points) and 10 s (128 k-points) on 4 vCPUs (AMD EPYC).", "r²SCAN single point (95 atoms, 9 k-points, spin-polarised): 5.8 min on 16 vCPUs (AMD EPYC).", "Together these used 18 vCPU-hours.", "Its runs, timed or not, include those on the perfect crystal, but not any shared ones behind its element's energy."]}}